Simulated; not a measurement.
{"formula": "AgAu7Ga3", "space_group": "C2/m", "property": "optical response and colour of a metal", "method": {"name": "r²SCAN", "program": "dft", "known_error": "In our tests on 21 metals, its reflectance near 633 nm missed the measured one by 4 percentage points in the median, but by 19 to 28 in copper, TiN and AuAl₂, and in an earlier test by 38 in VN."}, "notes": ["The spectrum is that of independent particles, without local fields or spin–orbit coupling. The free electrons' damping isn't calculated, but taken as 0.1 eV. The transitions between bands are smeared by 0.1 eV, and their lifetimes, which would smooth peaks and dips, are left out.", "A reflectance is a flat surface's at normal incidence, and the colour is that of its mirror reflection in daylight. They and ε are means over polarisations. The film is free-standing and has that mean ε, and the sunlight is AM1.5G. The sphere is far smaller than the wavelength, and a value for a range is a mean over photon energy.", "r²SCAN puts the filled d bands of Au too high, so any transitions from them begin too low, in a true metal by some tenths of an eV.", "The lowest plasmon is taken as the first energy at which ε₁ rises through zero with an ε₂ under 2, or under 5 if that zero is sharp. The strongest peak of energy loss can lie far higher. Over 8 eV ε₁ often grazes zero, so the plasmon can be many eV wide, and another zero could have counted. Its energy hasn't been tested against measurement."], "structure": {"cell": {"a": 8.366, "b": 9.412, "c": 5.692, "beta": 114.25}, "sites": [["Ag", "2a", 0, 0, 0], ["Au", "2c", 0, 0, 0.5], ["Au", "4i", 0.3173, 0, 0.4549], ["Au", "8j", 0.1773, 0.2694, 0.1791], ["Ga", "2b", 0, 0.5, 0], ["Ga", "4h", 0, 0.2694, 0.5]], "relaxed_in": "r²SCAN", "starting_structure": "a calculated one from the Alexandria database"}, "values": {"unscreened_plasma_energy_of_free_electrons_eV": 5.85, "least_unscreened_plasma_energy_over_polarisations_eV": 5.54, "polarisation_of_plasmon_and_onset": "none, as they are those of the mean ε", "lowest_plasmon_eV": 10.58, "interband_onset_eV": null, "reflectance_percent": {"450 nm": 68, "550 nm": 74, "633 nm": 77, "650 nm": 77}, "permittivity_at_633_nm": {"ε1": -20, "ε2": 17}, "interband_ε2": {"0.5 eV": 112, "0.75 eV": 65, "1 eV": 49, "1.25 eV": 38, "1.5 eV": 30, "2 eV": 16, "3 eV": 7.2, "5 eV": 4.6}, "plasmonic_quality_−ε1/ε2_at_633_nm": 1.2, "colour_CIELAB": {"L*": 89, "a*": 0, "b*": 5, "C*": 5}, "sunlight_absorbed_by_an_opaque_piece_percent": 24, "daylight_through_a_10_nm_film_percent": 25, "width_of_hyperbolic_range_eV": 0.0, "absorption_of_a_small_sphere_in_water_um2_per_um3": {"400 to 700 nm": 17, "700 to 1350 nm": 2.7}, "mean_interband_ε2_from_800_to_2500_nm": 54}, "ground_state": {"method": "r²SCAN", "program": "dft", "energy_above_hull_meV_per_atom": 90, "magnetic_order": "none"}, "notes_on_the_results": {"notes": ["The free electrons' plasma energy is 5.85 eV (6.1 along b, 5.9 at 28° from c and 5.5 at 52° from a). With the transitions between bands, the lowest plasmon lies at 10.58 eV, where the mean ε₁ rises through zero and ε₂, with the free electrons' part, is 1.7.", "The mean ε₂ of the transitions between bands is already over 1 at 0.3 eV, the lowest energy that is looked at, so no onset is given. A clear window, in which it stays under 1 just above the plasmon, is looked for only where the plasmon lies under 5 eV.", "At 633 nm, depending on the polarisation, the reflectance runs from 75 to 78%, a contrast of 4 points by the unrounded values.", "The absorption of a small sphere of it in water has no strong, clear peak between 0.5 and 5 eV, but rises to 92 μm² per μm³ by 5 eV. The sphere's plasmon needs ε₁ near −3.5 and a small ε₂."]}, "run_times": {"this_property": ["r²SCAN single point with independent-particle optics (11 atoms, 288 k-points, 158 bands, k·p interpolation between the k-points): 68 s on 16 vCPUs (Intel Xeon)."]}}